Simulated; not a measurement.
{"formula": "La4YGa5", "space_group": "P4/mmm", "property": "optical response and colour of a metal", "method": {"name": "r²SCAN", "program": "dft", "known_error": "In our tests on 21 metals, its reflectance near 633 nm missed the measured one by 4 percentage points in the median, but by 19 to 28 in copper, TiN and AuAl₂, and in an earlier test by 38 in VN."}, "notes": ["The spectrum is that of independent particles, without local fields or spin–orbit coupling. The free electrons' damping isn't calculated, but taken as 0.1 eV. The transitions between bands are smeared by 0.1 eV, and their lifetimes, which would smooth peaks and dips, are left out.", "A reflectance is a flat surface's at normal incidence, and the colour is that of its mirror reflection in daylight. They and ε are means over polarisations. The film is free-standing and has that mean ε, and the sunlight is AM1.5G. The sphere is far smaller than the wavelength, and a value for a range is a mean over photon energy.", "r²SCAN misplaces the f levels of La, so the transitions from or to them are unreliable.", "The lowest plasmon is taken as the first energy at which ε₁ rises through zero with an ε₂ under 2, or under 5 if that zero is sharp. The strongest peak of energy loss can lie far higher. Over 8 eV ε₁ often grazes zero, so the plasmon can be many eV wide, and another zero could have counted. Its energy hasn't been tested against measurement."], "values": {"unscreened_plasma_energy_of_free_electrons_eV": 3.4, "least_unscreened_plasma_energy_over_polarisations_eV": 2.73, "polarisation_of_plasmon_and_onset": "across c", "lowest_plasmon_eV": 12.67, "interband_onset_eV": null, "reflectance_percent": {"450 nm": 64, "550 nm": 62, "633 nm": 62, "650 nm": 63}, "permittivity_at_633_nm": {"ε1": -5.9, "ε2": 26}, "interband_ε2": {"0.5 eV": 18, "0.75 eV": 32, "1 eV": 46, "1.25 eV": 47, "1.5 eV": 38, "2 eV": 25, "3 eV": 10, "5 eV": 5.8}, "plasmonic_quality_−ε1/ε2_at_633_nm": 0.23, "colour_CIELAB": {"L*": 83, "a*": -1, "b*": 0, "C*": 1}, "sunlight_absorbed_by_an_opaque_piece_percent": 38, "daylight_through_a_10_nm_film_percent": 18, "width_of_hyperbolic_range_eV": 0.0, "absorption_of_a_small_sphere_in_water_um2_per_um3": {"400 to 700 nm": 15, "700 to 1350 nm": 3.5}, "mean_interband_ε2_from_800_to_2500_nm": 38}, "structure": {"cell": {"a": 3.719, "c": 18.765}, "sites": [["La", "2g", 0, 0, 0.1928], ["La", "2g", 0, 0, 0.3978], ["Y", "1a", 0, 0, 0], ["Ga", "1d", 0.5, 0.5, 0.5], ["Ga", "2h", 0.5, 0.5, 0.086], ["Ga", "2h", 0.5, 0.5, 0.295]], "relaxed_in": "r²SCAN", "starting_structure": "a calculated one from the Alexandria database"}, "ground_state": {"method": "r²SCAN", "program": "dft", "energy_above_hull_meV_per_atom": 74, "magnetic_order": "none"}, "notes_on_the_results": {"notes": ["The free electrons' plasma energy is 3.40 eV (3.7 across c and 2.7 along c). The plasmon is given for light polarised across c, where the crystal conducts best. That polarisation's ε₁ first rises through zero at 0.52 eV, but with an ε₂ of 22 that is too damped to count as a plasmon. The lowest zero that is sharp, or has little loss, is the plasmon at 12.67 eV.", "Up to 8 eV, the mean ε₂ of the transitions between bands has local peaks of 48 at 1.1 eV and 6.8 at 5.9 eV. For light polarised across c, the ε₂ of the transitions between bands is already over 1 at 0.3 eV, the lowest energy that is looked at, so no onset is given. A clear window, in which it stays under 1 just above the plasmon, is looked for only where the plasmon lies under 5 eV.", "The absorption of a small sphere of it in water has no strong, clear peak between 0.5 and 5 eV, but rises to 83 μm² per μm³ by 5 eV. The sphere's plasmon needs ε₁ near −3.5 and a small ε₂."]}, "run_times": {"this_property": ["r²SCAN single point with independent-particle optics (10 atoms, 256 k-points, 128-point k-mesh for the optics, 188 bands, k·p interpolation between the k-points): 2.3 min on 4 vCPUs (AMD EPYC)."]}}